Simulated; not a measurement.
{"formula": "PbBi2S4", "space_group": "Pnma", "property": "band gap", "method": {"name": "HSE06, without phonons or spin–orbit coupling, but for the values that name the coupling", "program": "dft", "known_error": "In our tests on 56 compounds of Tl, Pb or Bi, HSE06 without spin–orbit coupling missed the measured gap by 0.5 eV on average, and was usually too wide."}, "notes": ["HSE06's band edges were sought on its k-mesh, at points where the ground state's bands lie at or near their edges, and where its own levels pointed to a narrower gap. So a place that symmetry doesn't fix is usually taken from those bands, and is only rough.", "The change that spin–orbit coupling makes to the gap is from HSE06 made self-consistent with it.", "In our tests on 16 gaps under 4 eV, HSE06 with the coupling was 0.2 eV narrower than measured on average, and it can be 1 eV narrower in an ionic crystal.", "Coordinates of k are in the reciprocal axes of the conventional cell.", "The remaining notes are on the crystal's structure and ground state.", "The ground state's band edges weren't searched for again with spin–orbit coupling, so its gap with that may be too wide. The ground state's two gaps alone don't show whether spin–orbit coupling has inverted the bands."], "values": {"band_gap_eV": 1.53, "gap_type": "indirect", "valence_top_at": "zone-boundary point k = (0, 0.5, 0)", "conduction_bottom_at": "near k = (0.39, 0, 0)", "least_direct_gap_eV": 1.64, "least_direct_gap_at": "near k = (0.39, 0, 0)", "band_gap_with_spin_orbit_eV": 1.07, "least_direct_gap_with_spin_orbit_eV": 1.18}, "structure": {"cell": {"a": 11.846, "b": 4.062, "c": 14.552}, "sites": [["Pb", "4c", 0.2426, 0.25, 0.1532], ["Bi", "4c", 0.0699, 0.25, 0.8924], ["Bi", "4c", 0.0943, 0.25, 0.3978], ["S", "4c", 0.0146, 0.25, 0.2139], ["S", "4c", 0.0587, 0.25, 0.5904], ["S", "4c", 0.2653, 0.25, 0.8006], ["S", "4c", 0.3433, 0.25, 0.5148]], "relaxed_in": "r²SCAN+rVV10", "starting_structure": "a measured one from the Crystallography Open Database"}, "ground_state": {"method": "r²SCAN+rVV10", "program": "dft", "energy_above_hull_meV_per_atom": 0, "band_gap_eV": 1.23, "band_gap_with_spin_orbit_eV": 0.81, "magnetic_order": "none"}, "notes_on_the_results": {"notes": ["The remaining notes are on the crystal's structure and ground state.", "An estimate puts this formula's other structure higher. It rests on a stored DFT result in the DFT code's r²SCAN, shifted by a fit to the scale of the DFT code's r²SCAN+rVV10. Only the shift depends on a structure that a learned potential relaxed."]}, "run_times": {"this_property": ["HSE06 single point with band energies, 2 runs (28 atoms, bands at 9 k-points): 77 s (12 k-points) and 1.7 min (24 k-points) on 32 vCPUs (Intel Xeon).", "HSE06+SOC single point with band energies (28 atoms, 24 k-points, bands at 2 k-points): 4.2 min on 32 vCPUs (AMD EPYC).", "Together these used 3.8 vCPU-hours."]}}